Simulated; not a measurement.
{"formula": "SrCu5Au7", "space_group": "Imm2", "property": "Mössbauer parameters", "of": {"nucleus": "197Au"}, "method": {"name": "r²SCAN", "program": "dft", "known_error": "Those of linear gold(I) were 11 to 38% too small, and those of square-planar gold(III) up to 1.9 mm/s off, most of all where the measured one is near zero."}, "notes": ["Spin–orbit coupling is left out, which can move the gradients at and beside Au. In our tests it moved some heavy elements' by next to nothing, and Bi's in Bi₂Se₃ by over half."], "values": {"sites": {"Au1": {"isomer_shift_mm_per_s": null, "quadrupole_splitting_mm_per_s": 1.52, "Vzz_1e21_V_per_m2": 14.2, "asymmetry": 0.25, "Vzz_axis": "along c (along its bonds to Au and Sr)"}, "Au2": {"isomer_shift_mm_per_s": null, "quadrupole_splitting_mm_per_s": 1.62, "Vzz_1e21_V_per_m2": 14.9, "asymmetry": 0.4, "Vzz_axis": "along c (towards a neighbouring Au)"}, "Au3": {"isomer_shift_mm_per_s": null, "quadrupole_splitting_mm_per_s": -1.48, "Vzz_1e21_V_per_m2": -13.9, "asymmetry": 0.01, "Vzz_axis": "along b"}, "Au4": {"isomer_shift_mm_per_s": null, "quadrupole_splitting_mm_per_s": -1.92, "Vzz_1e21_V_per_m2": -17.9, "asymmetry": 0.27, "Vzz_axis": "at 30° to its shortest bond (to Cu)"}, "Au5": {"isomer_shift_mm_per_s": null, "quadrupole_splitting_mm_per_s": 1.38, "Vzz_1e21_V_per_m2": 12.1, "asymmetry": 0.7, "Vzz_axis": "along b (towards a neighbouring Au)"}}}, "structure": {"cell": {"a": 5.231, "b": 9.048, "c": 9.079}, "sites": [["Sr", "2a", 0, 0, 0], ["Cu", "2b", 0, 0.5, 0.2622], ["Cu", "8e", 0.2486, 0.255, 0.2466], ["Au", "2a", 0, 0, 0.3437], ["Au", "2a", 0, 0, 0.6622], ["Au", "2b", 0, 0.5, 0.7227], ["Au", "4d", 0, 0.2885, 0.4922], ["Au", "4d", 0, 0.3441, 0.0019]], "relaxed_in": "r²SCAN", "starting_structure": "a calculated one from the Alexandria database"}, "ground_state": {"method": "r²SCAN", "program": "dft", "energy_above_hull_meV_per_atom": 26, "magnetic_order": "none"}, "notes_on_the_results": {"notes": ["The parameters are for atoms at rest. Velocities are for the γ ray of 77.3 keV. The splitting has the sign of eQVzz, for the ground level's tabulated quadrupole moment Q of +547 mb (Stone, IAEA, INDC(NDS)-0833, 2021). A site's number counts its element's sites in the structure's order.", "At Au1 the isomer shift comes out as +1.31 mm/s.", "At Au2 the isomer shift comes out as +2.40 mm/s.", "At Au3 the isomer shift comes out as +2.01 mm/s.", "At Au4 the isomer shift comes out as +2.45 mm/s.", "At Au5 the isomer shift comes out as +1.67 mm/s.", "By Löwdin's projections in the DFT code, Au1's d orbitals hold 9.78 electrons, and dxy + dx²−y² − (dxz + dyz)/2 − dz² is 0.00, with z along the axis of Vzz; Au2's d orbitals hold 9.77 electrons, and dxy + dx²−y² − (dxz + dyz)/2 − dz² is 0.00, with z along the axis of Vzz; Au4's d orbitals hold 9.74 electrons, and dxy + dx²−y² − (dxz + dyz)/2 − dz² is +0.02, with z along the axis of Vzz. These counts move charge from anions to cations, so they compare only between sites with like neighbours, and to about 0.03 electron. A positive imbalance makes Vzz more positive, but uneven p orbitals, which aren't counted, often outweigh it.", "The isomer shift is against a source in Pt, from the density at the nucleus by a straight line that is fitted to the measured shifts of 12 sites. It misses those by nearly a fifth of their range, so the shift isn't given as a value."]}, "run_times": {"this_property": ["r²SCAN single point with electric field gradients (13 atoms, 864 k-points): 4.0 min on 4 vCPUs (Intel Xeon).", "r²SCAN single point with electric field gradients on a coarser k-mesh as a check (13 atoms, 500 k-points): 2.2 min on 4 vCPUs (Intel Xeon).", "r²SCAN single point (13 atoms, 500 k-points): 34 s on 16 vCPUs (AMD EPYC).", "Together these used 34 vCPU-minutes."]}}